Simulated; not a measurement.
{"formula": "Cr2Co3Ir3", "space_group": "Pm", "property": "magnetocrystalline anisotropy and orbital moments", "method": {"name": "r²SCAN with spin–orbit coupling, in the projected form, by second variation, summed by tetrahedra, without the spins' canting", "program": "dft", "known_error": "On 20 ferromagnetic metals in our tests, given their measured structures and orders, it had the measured easy direction for 16 and the anisotropy constant within a factor of two for 10, but another order can reverse its sign. r²SCAN has no unique form for spins that can tilt. On 60 random magnets with small cells, in the DFT code but with smearing, older PAW data and coarser k-meshes, the spin–orbit part in its multicollinear form, which we trust less, differed from the projected form's by a median of 21%, and had the other sign for 6."}, "notes": ["With so heavy an element, second variation can be a third off a self-consistent result.", "The anisotropy is for 0 K, and includes the dipolar energy. We haven't tested the orbital moments against measurements.", "The remaining notes are on the crystal's structure and ground state.", "r²SCAN puts the magnetic metals Cr, Fe and Co too low in energy beside many of their compounds, so one that has been made can seem unstable, most of all where that element is among its competing phases.", "r²SCAN can give a metal moments that are too large, or that the real one lacks, and can choose the wrong order."], "values": {"anisotropy_constant_MJ_per_m3": 2.32, "anisotropy_energy_meV_per_magnetic_atom": 0.3, "easy_axis": "[1 0 −0.63]", "hard_axis": "[0.85 0 1]", "direction_is_clear_of_the_k_point_error": true, "spin_magnetisation_T": 0.16, "orbital_moments_μB": {"spins along [1 0 −0.63]": {"Cr1": 0.059, "Cr2": 0.029, "Co1": 0.083, "Co2": 0.105, "Co3": 0.08, "Ir1": 0.124, "Ir2": 0.12, "Ir3": 0.108}, "spins along b": {"Cr1": 0.019, "Cr2": 0.03, "Co1": 0.092, "Co2": 0.098, "Co3": 0.088, "Ir1": 0.116, "Ir2": 0.11, "Ir3": 0.1}}}, "structure": {"cell": {"a": 5.246, "b": 4.211, "c": 5.235, "beta": 118.4}, "sites": [["Cr", "1a", 0, 0, 0], ["Cr", "1b", 0.3253, 0.5, 0.6776], ["Co", "1a", 0.4977, 0, 0.5055], ["Co", "1a", 0.5076, 0, 1.0102], ["Co", "1b", 0.8184, 0.5, 0.1672], ["Ir", "1a", -0.0032, 0, 0.4917], ["Ir", "1b", 0.3285, 0.5, 0.1749], ["Ir", "1b", 0.8146, 0.5, 0.6714]], "relaxed_in": "r²SCAN", "starting_structure": "a calculated one from the Open Quantum Materials Database"}, "ground_state": {"method": "r²SCAN", "program": "dft", "energy_above_hull_meV_per_atom": 64, "magnetic_order": "ferrimagnetic"}, "notes_on_the_results": {"notes": ["In the calculated order, spins are parallel out to 2.55 Å, and opposed in all of the Co2–Cr2 pairs at 2.61 Å and in all of the Co2–Cr1 pairs at 2.61 Å. An element's sites are numbered as they come in the structure. The real crystal's pattern can be another.", "Spin–orbit coupling is added to the collinear state by second variation. In r²SCAN the spin moments within atomic spheres are Cr1 −2.62, Cr2 −2.69, Co1 1.93, Co2 1.91, Co3 1.90, Ir1 0.56, Ir2 0.56, Ir3 0.51 μB. The magnetic atoms are taken to be those of Cr1, Cr2, Co1, Co2 and Co3.", "The easiest direction is [1 0 −0.63]. Spins along b cost 0.295 meV per magnetic atom more, and along [0.85 0 1], the hardest, 1.076. The barrier between the first two is K = 2.32 MJ/m³, to within about 0.16 from the k-points and how they are summed.", "In meV per magnetic atom, the energy along b less that along [1 0 −0.63] is made of +0.253 from spin–orbit coupling in second variation with smearing, +0.041 from removing the smearing and +0.001 from the dipolar fields between the atoms (without a sample's shape). Half the change in each element's spin–orbit energy is Cr −0.030, Co −0.003, Ir +0.195. That splits what two elements cause together equally between them, and would add up to the first part if second order were exact. Here the shares add up to +0.162, which is far from it, so they are at best a rough guide to which element causes the anisotropy.", "Orbital moments are means over a site's atoms, projected on orthogonalised (Löwdin) atomic orbitals, in second variation, and positive where parallel to the atom's spin.", "The anisotropy field 2|K|/M would be 36.6 T and the hardness 10.72, but no field, magnetic hardness or energy product is given as a value where μ₀M is under 0.2 T.", "The dipolar part is summed over the spin density of the run without spin–orbit coupling. It leaves out each atom's field on itself, taking an atom to be all the points that lie nearest to it.", "In its projected form, r²SCAN sees the spin density only along the direction that is being tested, so a tilt of the spins away from that direction has no exchange field. Symmetry lets the spins cant when they lie along some of these directions. The projected form leaves out the energy of that canting, which can exceed the whole anisotropy, and reverse its sign.", "The finest k-mesh has 11,907 points. The directions' energies are summed on it by tetrahedra, which have no smearing but converge more slowly with the k-mesh. The density, the spin and orbital moments and the elements' shares have a Gaussian smearing of 0.1 eV. The PAW data and the cutoff, of 627 eV, are the defaults of the DFT code."]}, "run_times": {"this_property": ["r²SCAN single point (8 atoms, 441 k-points, spin-polarised): 92 s on 8 vCPUs (Intel Xeon).", "NumPy and SciPy, dipolar sum over the spin density: 5 s on 8 vCPUs (Intel Xeon).", "r²SCAN single point with force-theorem magnetic anisotropy, continued from the converged state, 2 runs (8 atoms, 441 k-points, spin-polarised): 44 min (3,528-point k-mesh for the non-self-consistent bands) and 75 min (11,907-point k-mesh for the non-self-consistent bands) on 8 vCPUs (Intel Xeon).", "Together these used 16 vCPU-hours."]}}